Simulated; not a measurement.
{"formula": "NbF5", "space_group": "Pnma", "property": "effective masses", "method": {"name": "r²SCAN+rVV10 without spin–orbit coupling or phonons, as the bare bands' conductivity masses, averaged over each edge's carriers at 300 K", "program": "The DFT code and BoltzTraP2 26.3.1"}, "notes": ["A carrier's mass is the harmonic mean over directions.", "The distance to the next band is the least at one k-point, among the states within 0.1 eV of the edge.", "Values are capped at 50 mₑ. A heavier mass is only rough, and the interpolation's noise can make it far too light.", "Coordinates of k are in the reciprocal axes of the conventional cell.", "The remaining notes are on the crystal's structure and ground state.", "The gap of a halide in r²SCAN+rVV10 is typically 25 to 35% too narrow, by our tests."], "caution": "Some of these results are doubtful; see the notes after them.", "structure": {"cell": {"a": 13.344, "b": 5.642, "c": 4.813}, "sites": [["Nb", "4c", 0.0946, 0.25, 0.1783], ["F", "4a", 0, 0, 0], ["F", "4c", 0.1461, 0.25, 0.8189], ["F", "4c", 0.4927, 0.25, 0.0578], ["F", "8d", 0.1718, 0.0064, 0.3082]], "relaxed_in": "r²SCAN+rVV10", "starting_structure": "a guess, made by putting other elements into another crystal's structure, and relaxing or resizing it with learned potentials"}, "values": {"electron_mass_mₑ": 4.8, "electron_masses_by_direction_mₑ": {"along b": 1.6, "along c": "over 50", "along a": "over 50"}, "electron_density_of_states_mass_mₑ": 13, "effective_density_of_conduction_states_at_300_K_per_cm3": 1.1e+21, "conduction_bottom_at": "zone-boundary point k = (0.5, 0, 0.5)", "distance_to_the_next_conduction_band_eV": 0.0, "hole_mass_mₑ": 22, "hole_masses_by_direction_mₑ": {"along c": 12, "along b": 25, "along a": "over 50"}, "hole_density_of_states_mass_mₑ": 32, "effective_density_of_valence_states_at_300_K_per_cm3": 4.6e+21, "valence_top_at": "zone-boundary point k = (0, 0.5, 0.5)", "distance_to_the_next_valence_band_eV": 0.0}, "ground_state": {"method": "r²SCAN+rVV10", "program": "dft", "energy_above_hull_meV_per_atom": 14, "magnetic_order": "none"}, "notes_on_the_results": {"notes": ["Electrons, whose edge lies at the zone-boundary point k = (0.5, 0, 0.5): 1.62 mₑ along b, 100 along c and 360 along a, with a harmonic mean of 4.76. Their density-of-states mass, with all bands and valleys, is 12.6 mₑ. Two bands meet at the edge, to within 5 meV.", "Holes, whose edge lies at the zone-boundary point k = (0, 0.5, 0.5): 11.7 mₑ along c, 25.1 along b and 71 along a, with a harmonic mean of 21.5. Their density-of-states mass, with all bands and valleys, is 32.1 mₑ. Two bands meet at the edge, to within 5 meV.", "The remaining notes are on the crystal's structure and ground state.", "The crystal's relaxation began in space group P2_12_12_1 with 24 atoms in the primitive cell, and ended within 0.03 Å of the higher symmetry of space group Pnma.", "Started from a learned potential's guess instead, DFT relaxes the crystal into another form, with space group P2_12_12_1 and 13.76 Å³ per atom, which is 3 meV per atom lower.", "The crystal lies 14 meV per atom above another structure of this formula, one from the Materials Project in space group C2/m."], "on_the_method": {"known_error": "We have no test on bands as narrow as its electrons' and holes', whose masses depend strongly on the functional, and whose real carriers often hop as small polarons."}}, "run_times": {"this_property": ["r²SCAN+rVV10 single point with band energies, 4 runs (24 atoms, 24 k-points): from 12 s (bands at 40 k-points) to 77 s (bands at 320 k-points) on 16 vCPUs (AMD EPYC), summing to 3.2 min.", "r²SCAN+rVV10 single point with band energies (24 atoms, 24 k-points, bands at 2 k-points): 17 s on 4 vCPUs (AMD EPYC).", "BoltzTraP2, band interpolation and Boltzmann transport (24 atoms, 18 bands, 214 irreducible k-points): 7 s on 4 vCPUs (Intel Xeon).", "Together these used 53 vCPU-minutes."]}}